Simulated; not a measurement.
{"formula": "YPt2In2", "space_group": "P-3m1", "property": "optical response and colour of a metal", "method": {"name": "r²SCAN", "program": "dft", "known_error": "In our tests on 21 metals, its reflectance near 633 nm missed the measured one by 4 percentage points in the median, but by 19 to 28 in copper, TiN and AuAl₂, and in an earlier test by 38 in VN."}, "notes": ["The spectrum is that of independent particles, without local fields or spin–orbit coupling. The free electrons' damping isn't calculated, but taken as 0.1 eV. The transitions between bands are smeared by 0.1 eV, and their lifetimes, which would smooth peaks and dips, are left out.", "A reflectance is a flat surface's at normal incidence, and the colour is that of its mirror reflection in daylight. They and ε are means over polarisations. The film is free-standing and has that mean ε, and the sunlight is AM1.5G. The sphere is far smaller than the wavelength, and a value for a range is a mean over photon energy.", "The lowest plasmon is taken as the first energy at which ε₁ rises through zero with an ε₂ under 2, or under 5 if that zero is sharp. The strongest peak of energy loss can lie far higher. Over 8 eV ε₁ often grazes zero, so the plasmon can be many eV wide, and another zero could have counted. Its energy hasn't been tested against measurement."], "caution": "The crystal's structure or ground state is in some doubt; see the notes after the results.", "values": {"unscreened_plasma_energy_of_free_electrons_eV": 4.89, "least_unscreened_plasma_energy_over_polarisations_eV": 4.3, "polarisation_of_plasmon_and_onset": "along c", "lowest_plasmon_eV": 11.45, "interband_onset_eV": null, "reflectance_percent": {"450 nm": 53, "550 nm": 55, "633 nm": 59, "650 nm": 59}, "permittivity_at_633_nm": {"ε1": -0.71, "ε2": 25}, "interband_ε2": {"0.5 eV": 17, "0.75 eV": 13, "1 eV": 12, "1.25 eV": 16, "1.5 eV": 20, "2 eV": 23, "3 eV": 14, "5 eV": 8.1}, "plasmonic_quality_−ε1/ε2_at_633_nm": 0.03, "colour_CIELAB": {"L*": 80, "a*": 2, "b*": 3, "C*": 3}, "sunlight_absorbed_by_an_opaque_piece_percent": 45, "daylight_through_a_10_nm_film_percent": 22, "width_of_hyperbolic_range_eV": 0.0, "absorption_of_a_small_sphere_in_water_um2_per_um3": {"400 to 700 nm": 14, "700 to 1350 nm": 5.3}, "mean_interband_ε2_from_800_to_2500_nm": 15}, "structure": {"cell": {"a": 4.781, "c": 5.479}, "sites": [["Y", "1a", 0, 0, 0], ["Pt", "2d", "1/3", "2/3", 0.1676], ["In", "2d", "1/3", "2/3", 0.654]], "relaxed_in": "r²SCAN", "starting_structure": "a calculated one from the Alexandria database"}, "ground_state": {"method": "r²SCAN", "program": "dft", "energy_above_hull_meV_per_atom": 45, "magnetic_order": "none"}, "notes_on_the_results": {"notes": ["The free electrons' plasma energy is 4.89 eV (4.3 across c and 5.9 along c). The plasmon is given for light polarised along c, where the crystal conducts best. That polarisation's ε₁ first rises through zero at 1.01 eV, but with an ε₂ of 22 that is too damped to count as a plasmon. The lowest zero that is sharp, or has little loss, is the plasmon at 11.45 eV.", "Up to 8 eV, the mean ε₂ of the transitions between bands has a local peak of 27 at 1.8 eV. For light polarised along c, the ε₂ of the transitions between bands is already over 1 at 0.3 eV, the lowest energy that is looked at, so no onset is given. A clear window, in which it stays under 1 just above the plasmon, is looked for only where the plasmon lies under 5 eV.", "At 633 nm, by axis, ε is 7.0 + 24i across c and −16 + 26i along c. Depending on the polarisation, it reflects 53% across c and 71% along c, a contrast of 18 points.", "Between 0.5 and 5 eV, a small sphere of it in water absorbs with its most prominent peak at 0.97 eV, where its cross-section for each volume is 8.1 μm² per μm³ and ε is −1.7 + 11i for the polarisation that absorbs most. By 5 eV that cross-section has risen further, to 62. The sphere's plasmon needs ε₁ near −3.5 and a small ε₂.", "From 1.57 eV to 2.91 eV, ε₁ is negative for one polarisation and positive for another, and that is the widest of several such stretches. But to count as hyperbolic it has to be larger in size than ε₂ in both, and no such range is 0.05 eV wide. Within that stretch it comes nearest at 1.85 eV, where ε is 11 + 25i across c and −14 + 32i along c.", "The remaining notes are on the crystal's structure and ground state.", "Another structure of this formula, one built by analogy with a form of CePt₂In₂, in space group P2_1/m, lies 22 meV per atom below the crystal."]}, "run_times": {"this_property": ["r²SCAN single point with independent-particle optics (5 atoms, 648 k-points, 84 bands, k·p interpolation between the k-points): 98 s on 4 vCPUs (Intel Xeon)."]}}